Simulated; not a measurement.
{"formula": "MnS", "space_group": "F-43m", "property": "the optical frequencies, with the atoms that move in each", "method": {"name": "lattice dynamics at Γ, starting from the crystal as relaxed in vdW-DF-cx", "program": "VASP 6.6.1", "run_in": "vdW-DF-cx", "as_run": ["VASP calculated the vibrations at Γ from displacements in vdW-DF-cx, for the relaxed crystal, in its magnetic order and averaged over that order's domains."], "in_general": "The harmonic frequencies at the zone centre of the primitive cell are calculated in the ground state's own method and magnetic order, for a metal or an insulator. They leave out the longitudinal shift, anharmonicity and the rest of the zone, so they can't show that a crystal is stable. Against 15 or more crystals' measurements, r²SCAN's and HSE06's highest frequency was typically 2 or 3% off, more if soft. Our DFT code gives the force constants, or VASP the forces on displaced atoms, from which our own scripts take them. The scripts impose the crystal's symmetry and the acoustic sum rule, and find the modes."}, "values": {"lowest_optical_vibration_at_Γ_in_cm⁻¹": 300, "highest_vibration_at_Γ_without_the_longitudinal_shift_in_cm⁻¹": 300}, "structure": {"cell": {"a": 5.408}, "sites": [["Mn", "4a", 0, 0, 0], ["S", "4c", 0.25, 0.25, 0.25]], "relaxed_in": "vdW-DF-cx", "starting_structure": "a measured one from the Crystallography Open Database"}, "notes_on_the_results": {"notes": ["VASP calculated the vibrations at Γ from displacements in vdW-DF-cx, for the relaxed crystal, in its magnetic order and averaged over that order's domains.", "Optical vibrations at Γ in cm⁻¹: 300 (×3). Its kinetic energy is 63% S and 37% Mn. In a polar crystal these are the transverse frequencies.", "Each element's frequency in cm⁻¹, if one of its atoms moved in every primitive cell, all in step, with the other atoms held, as a root mean square over sites and directions: Mn 182 and S 239. That leaves out the forces between an atom and its own copies, the nearest 3.8 Å away, so an atom that moved alone could be far faster. The root mean square of all the frequencies at Γ, with the three acoustic ones as zero, is 212 cm⁻¹."]}, "run_times": {"this_calculation": ["VASP, vdW-DF-cx forces in one displaced cell for Γ phonons, 4 runs (8 atoms, 147 k-points, spin-polarised): 4.1 to 5.0 min each on 16 vCPUs, summing to 18 min."]}}